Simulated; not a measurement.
{"formula": "Ca2PtGa12", "space_group": "P4/mmm", "property": "relaxed structure and formation energy", "method": {"name": "r²SCAN", "program": "dft", "known_error": "On alloys and other crystals with few anions or none in our tests, it missed measured formation enthalpies by 0.05 eV per atom and volumes by 1.5% on average. Its competing phases and elements may have used any of our builds. Put on one zero, their energies agreed within 0.13 meV per atom in nine of ten, but about one magnetic run in fifty ended in another state."}, "notes": ["The values with spin–orbit coupling rest on a further run, with no atom moved. All the others leave it out.", "The hull is built from a list of measured and predicted phases of these elements, in the same method. Most of those were relaxed by a learned potential and then loosely by DFT, which in a few left the potential's cell as it was.", "In our tests the cohesive energies of 22 transition metals missed by 0.4 eV per atom on average, and a compound carries its elements' errors in proportion.", "The states at the Fermi level are averaged over about 0.1 eV.", "A label such as Ga1 counts that element's sites, in the structure's order.", "The formation energy is relative to fcc Ca, fcc Pt and α-Ga.", "Our list of phases has no other structure of this formula, so none was compared."], "values": {"formation_energy_eV_per_atom": -0.417, "energy_above_hull_meV_per_atom": 4, "cohesive_energy_eV_per_atom": 3.34, "band_gap_eV": 0.0, "states_at_fermi_level_per_eV_per_atom": 0.26, "unenhanced_sommerfeld_coefficient_mJ_per_K2_per_mol_of_atoms": 0.6, "density_g_per_cm3": 6.38, "volume_Å3_per_atom": 19.28, "magnetic_order": "none", "formation_energy_with_spin_orbit_eV_per_atom": -0.415, "band_gap_with_spin_orbit_eV": 0.0, "states_at_fermi_level_with_spin_orbit_per_eV_per_atom": 0.25, "dimensions_of_bonding": 3, "is_polar": false, "nearest_neighbours_Å": {"Ga–Ga": 2.44, "Pt–Ga": 2.57, "Ca–Ga": 3.19}, "neighbours": {"Ca": "16 Ga at 3.19 to 3.49 Å", "Pt": "8 Ga at 2.57 Å [cube]", "Ga1": "5 Ga (1 at 2.44 and 4 at 2.60 Å) and 4 Ca at 3.19 Å", "Ga2": "5 Ga (1 at 2.44 and 4 at 2.54 Å) and 4 Ca at 3.31 Å", "Ga3": "2 Pt at 2.57 Å, 7 Ga (2 at 2.60, 1 at 2.86 and 4 at 3.01 Å) and 2 Ca at 3.32 Å", "Ga4": "7 Ga (1 at 2.46, 2 at 2.54 and 4 at 3.01 Å) and 2 Ca at 3.49 Å"}, "shortest_distances_of_other_pairs_Å": {"Ca–Pt": 3.98}, "lowest_mixture_of_other_formulas": [{"formula": "Ca2PtGa10", "space_group": "I4/mmm", "share_of_atoms": 0.867, "formation_energy_eV_per_atom": -0.485, "structure_is_by_analogy": true}, {"formula": "Ga", "share_of_atoms": 0.133}], "energy_above_that_mixture_meV_per_atom": 4}, "structure": {"cell": {"a": 4.257, "c": 15.958}, "sites": [["Ca", "2g", 0, 0, 0.2496], ["Pt", "1a", 0, 0, 0], ["Ga", "2h", 0.5, 0.5, 0.183], ["Ga", "2h", 0.5, 0.5, 0.3357], ["Ga", "4i", 0, 0.5, 0.0897], ["Ga", "4i", 0, 0.5, 0.4229]], "relaxed_in": "r²SCAN", "before_relaxation": {"source": "a calculated one from the Alexandria database", "space_group": "P4/nbm", "origin_choice": 2, "cell": {"a": 6.088, "c": 15.945}, "sites": [["Ca", "4h", 0.75, 0.25, 0.2498], ["Pt", "2c", 0.75, 0.25, 0], ["Ga", "4g", 0.25, 0.25, 0.1897], ["Ga", "4g", 0.25, 0.25, 0.3458], ["Ga", "8m", 0, 0, 0.0908], ["Ga", "8m", 0.079, 0.921, 0.4317]]}}, "notes_on_the_results": {"notes": ["DFT reaches this structure both by itself and after a learned potential has taken the relaxation's first steps. No distortion of lower symmetry was looked for, except any that an order of spins or orbitals brings, so the crystal may be unstable against one.", "The crystal's relaxation began in space group P4/nbm with 30 atoms in the primitive cell, and ended within 0.03 Å of the higher symmetry of space group P4/mmm.", "No moments survive from a start with parallel spins."]}, "run_times": {"relaxation_and_ground_state": ["The learned potential PET-MAD, first guess at the structure, which DFT may not use (30 atoms): 23 s on 4 vCPUs (AMD EPYC).", "r²SCAN single point, 7 runs: from 16 s (15 atoms, 128 k-points, light settings) to 50 s (30 atoms, 16 k-points, spin-polarised) on 4 vCPUs (Intel Xeon), summing to 3.6 min.", "r²SCAN single point (30 atoms, 64 k-points, spin-polarised, light settings): 34 s on 16 vCPUs (Intel Xeon).", "r²SCAN relaxation, 6 runs: from 24 s (15 atoms, 144 k-points, 5 steps) to 66 s (30 atoms, 72 k-points, 8 steps) on 16 vCPUs, summing to 4.0 min.", "r²SCAN single point with band energies (15 atoms, 243 k-points, bands at 102 k-points): 19 s on 16 vCPUs (Intel Xeon).", "r²SCAN single point with density of states (15 atoms, 98 k-points, 784-point k-mesh for the density of states): 11 s on 16 vCPUs (AMD EPYC).", "r²SCAN+SOC single point with density of states (15 atoms, 98 k-points, 784-point k-mesh for the density of states): 69 s on 16 vCPUs (Intel Xeon).", "Together these used 1.9 vCPU-hours."]}}